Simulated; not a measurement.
{"material": "amorphous Si₆₄C₂₆O₁₀ at 2.358 g/cm³", "nominal_atomic_percent": {"C": 26.0, "O": 10.0, "Si": 64.0}, "how_its_cells_were_made": "Learned potentials (NEPs) cooled 6 melts of about 100 atoms (starting temperature 3100 to 3600 K) at 6.8 to 32 K/ps, at the stated density. Of several coolings of each, the amorphous one of lowest energy was annealed by the learned potential PET-MAD. The amorphous ones were 5 from the NEP fitted to PBEsol. VASP, in r²SCAN+rVV10 without spin, then relaxed each glass's atoms at 0 K. Springs hindered gas molecules from forming while it was hot, and O from bonding to C or H. The density is an input. So fast a quench leaves far more dangling bonds than a real film has, and the composition may really crystallise or unmix.", "remarks": ["Some of these results are doubtful; see the notes after them."], "cells": 5, "density": {"method": "It's an input.", "g_per_cm3": 2.36}, "pressure": {"method": "The static pressure at that density, in r²SCAN+rVV10 by our DFT code.", "known_error": "It was within 1.5 GPa of VASP's in 19 films. It depends on the quench, and isn't a prediction of a deposited film's stress.", "gpa": -5.4}, "thermal_conductivity": {"method": "Calculated by the harmonic theory of Allen and Feldman, in r²SCAN+rVV10 without spin, by our plane-wave PAW DFT code. That relaxed each cell's atoms again at its volume, to 0.003 eV/Å, and found its force constants by perturbation theory, at 500 eV and the k-point (¼, ¼, ¼). They were interpolated to 4×4×4 wavevectors, with the long-ranged forces of the Born charges. Those forces are left out in cells 1, 2, 4 and 5, where the filled and empty levels at that k-point, which may be a defect's, lie within 0.5 eV, and the levels there are smeared by 0.05 eV. A mode's diffusivity sums its couplings to the others by the heat flux, and we gave that sum's delta function a Gaussian's standard deviation of 1.3 meV, which is four spacings of the lower half of the modes. The modes have Bose–Einstein statistics, and the structure is frozen at every temperature. Anharmonicity, the long free paths of sound waves, any electrons' heat and a film's interfaces are left out.", "known_error": "It failed its check, and can read far too low. For 17 films of silicon nitride, silicon and carbon at room temperature, it gave a median 0.7 of the measured value, and 0.4 to 1.0 for eight in ten. It told them apart no better than one constant does. Hydrogenated silicon came out at a third of the measured value, and a bulk diamond-like carbon at under a tenth. Three carbon films read 0.8 to 1.5 at room temperature, and 0.4 to 0.9 at 100 K.", "numerical_tests": "In tests on ten networks' cells, more k-points moved the value at 300 K by 1% or less, and the Born charges' forces by up to 3%. Twice the atoms raised silicon's by 11%. VASP's force constants, with our own sum, agreed within about 1% in one cell.", "cautions": ["Some of these results are doubtful; see the notes after them."], "at_300_k_w_per_m_k": 0.754, "its_standard_error_over_the_cells": 0.02, "by_cell_at_300_k_w_per_m_k": {"1": 0.714, "2": 0.756, "3": 0.741, "4": 0.725, "5": 0.833}, "thermal_diffusivity_at_300_k_mm2_per_s": 0.424, "by_temperature_w_per_m_k": {"100 K": 0.385, "150 K": 0.548, "200 K": 0.649, "250 K": 0.712, "300 K": 0.754, "400 K": 0.802, "500 K": 0.827, "600 K": 0.842}, "notes_on_the_results": {"cautions": ["In every cell, halving or doubling the Gaussian changes the value at 100 K by 13 to 15%."]}}, "minimum_thermal_conductivity": {"method": "Cahill and Pohl's formula, for comparison, with the speeds of sound from Voigt's averages of VASP's r²SCAN+rVV10 elastic constants. For those a learned potential proposed how the ions follow a strain.", "known_error": "For 17 films, the value at 300 K was a median 0.75 of the measured one, and 0.55 to 1.5 for eight in ten. It told them apart no better than one constant does.", "longitudinal_and_transverse_speeds_km_per_s": [7.98, 4.96], "at_300_k_w_per_m_k": 1.2, "at_high_temperature_w_per_m_k": 1.6}, "thermodynamics": {"method": "Our harmonic sums over the same r²SCAN+rVV10 modes of our DFT code, at constant volume.", "known_error": "They weren't checked against measurements. They leave out anharmonicity, expansion, the glass transition and the configurational entropy.", "heat_capacity_j_per_g_k": {"100 K": 0.244, "150 K": 0.418, "200 K": 0.56, "250 K": 0.669, "300 K": 0.754, "400 K": 0.868, "500 K": 0.937, "600 K": 0.98}, "vibrational_entropy_at_300_k_j_per_k_and_mole_of_atoms": 15.0, "zero_point_energy_mev_per_atom": 83.1}, "vibrations": {"method": "Our sums over the same harmonic r²SCAN+rVV10 modes and Allen–Feldman diffusivities of our DFT code, with the cells pooled. A participation ratio is 1 where all atoms share a mode's energy equally.", "known_error": "They weren't checked against measurements. In four cells of various glasses, VASP's wavenumbers agreed within about 5 cm⁻¹ (root mean square). So small a cell describes the lowest band poorly, and overstates a localised mode's participation ratio.", "columns": ["per cent of the modes", "their mean diffusivity in mm²/s", "per cent of the conductivity at 300 K", "their mean participation ratio at Γ", "per cent of the infrared intensity at Γ, by the Born charges of cell 3"], "by_wavenumber_per_cm": {"0 to 100": [2.2, 1.977, 14.5, 0.19, 0.3], "100 to 200": [14.1, 0.637, 29.4, 0.36, 1.6], "200 to 300": [17.7, 0.509, 27.6, 0.44, 2.3], "300 to 400": [17.2, 0.376, 17.8, 0.43, 3.5], "400 to 500": [13.7, 0.229, 7.5, 0.32, 4.9], "500 to 600": [7.3, 0.098, 1.5, 0.18, 5.9], "600 to 700": [8.4, 0.057, 0.8, 0.12, 17.7], "700 to 800": [8.7, 0.057, 0.6, 0.1, 31.4], "800 to 900": [5.7, 0.05, 0.3, 0.08, 20.8], "900 to 1000": [3.2, 0.018, 0.0, 0.04, 7.0], "1000 to 1100": [1.4, 0.012, 0.0, 0.04, 2.6], "1100 to 1200": [0.4, 0.001, 0.0, 0.02, 2.0]}}, "notes_on_the_results": {"remarks": ["1 of the 6 melts ended with crystallites or stacked layers, and is left out."]}, "run_times": ["r²SCAN+rVV10 relaxation, perturbation theory and Allen–Feldman sums in our DFT code, 4 runs (100 atoms): 590 to 641 s each on 16 vCPUs (AMD EPYC).", "r²SCAN+rVV10 relaxation, perturbation theory with a field and Allen–Feldman sums in our DFT code (100 atoms): 990 s on 16 vCPUs (AMD EPYC)."]}